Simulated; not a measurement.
{"formula": "Sr2VN3", "space_group": "C2/c", "property": "Seebeck coefficient against doping and temperature", "of": {"carriers": "electrons"}, "method": {"name": "Boltzmann equation at a constant relaxation time, on r²SCAN's bands with spin–orbit coupling", "program": "The DFT code and BoltzTraP2 26.3.1", "known_error": "In our only tests with gaps over 1 eV in r²SCAN, on three oxides and TiCoSb, whose gaps reach 2.2 eV, it fell short of all 14 measured coefficients, typically by a third. Our checks add no k-points between the lines that a note describes, so a value can occasionally be off by several times what they show, above all where many bands cross near an edge, as in a supercell."}, "notes": ["Each mass is that of one parabolic band with as many electrons and the same conductivity or Seebeck coefficient.", "The values without an axis are for grains of all orientations side by side. In so low a symmetry the axes are the conductivity's principal ones, which are found anew at each doping and temperature.", "While one sign of carrier conducts, the coefficient depends on how the relaxation time changes with energy, and not on its length. The second set of values has scattering in proportion to the density of states, which in doped crystals missed measurements by more, nearly always falling short, and sometimes had the wrong sign.", "The highest power factor is sought among the dopings of 10¹⁷ to 10²¹ per cm³ that give the coefficient the carriers' own sign, and leave the Fermi level within 0.5 eV of the gap.", "Doping only moves the Fermi level in the static crystal's bands, which is crude at 10²¹ per cm³. Phonon drag and polarons are left out, and whether the crystal can be so doped or so heated isn't calculated.", "The remaining notes are on the crystal's structure and ground state.", "The gap in r²SCAN is typically 20 to 30% too narrow, by our tests."], "values": {"net_doping_per_cm3": [1e+18, 1e+19, 1e+20, 1e+21], "seebeck_coefficient_microvolt_per_K": {"300 K": [-522, -326, -148, -43], "600 K": [-620, -423, -232, -80], "900 K": [-676, -478, -283, -110]}, "seebeck_coefficient_with_scattering_by_density_of_states_microvolt_per_K": {"300 K": [-465, -270, -97, 4], "600 K": [-554, -356, -166, -22], "900 K": [-609, -411, -216, -54]}, "seebeck_coefficient_by_axis_microvolt_per_K": {"best conducting": {"300 K": [-524, -328, -151, -50], "600 K": [-628, -430, -240, -90], "900 K": [-685, -487, -293, -118]}, "second": {"300 K": [-516, -319, -139, -2], "600 K": [-594, -396, -202, -22], "900 K": [-636, -438, -241, -55]}, "third": {"300 K": [-514, -318, -141, -14], "600 K": [-600, -403, -210, -33], "900 K": [-644, -446, -249, -61]}}, "conductivity_over_relaxation_time_1e18_per_ohm_m_s": {"300 K": [0.032, 0.32, 3.1, 21], "600 K": [0.027, 0.27, 2.6, 18], "900 K": [0.022, 0.22, 2.1, 16]}, "conductivity_over_relaxation_time_by_axis_1e18_per_ohm_m_s": {"best conducting": {"300 K": [0.072, 0.72, 6.9, 52], "600 K": [0.063, 0.63, 6.1, 47], "900 K": [0.053, 0.53, 5.2, 42]}, "second": {"300 K": [0.017, 0.17, 1.6, 6.6], "600 K": [0.013, 0.13, 1.2, 5.4], "900 K": [0.0088, 0.088, 0.82, 4.4]}, "third": {"300 K": [0.0074, 0.073, 0.67, 3.5], "600 K": [0.0057, 0.056, 0.52, 2.8], "900 K": [0.0041, 0.04, 0.38, 2.2]}}, "undoped_seebeck_coefficient_microvolt_per_K": {"900 K": -355}, "undoped_seebeck_coefficient_with_scattering_by_density_of_states_microvolt_per_K": {"900 K": -792}, "undoped_seebeck_coefficient_by_axis_microvolt_per_K": {"best conducting": {"900 K": -548}, "second": {"900 K": 134}, "third": {"900 K": 161}}, "undoped_conductivity_over_relaxation_time_1e18_per_ohm_m_s": {"900 K": 8.6e-05}, "undoped_conductivity_over_relaxation_time_by_axis_1e18_per_ohm_m_s": {"best conducting": {"900 K": 0.00019}, "second": {"900 K": 5e-05}, "third": {"900 K": 2.3e-05}}, "undoped_carriers_of_each_sign_per_cm3": {"900 K": 2600000000000000.0}, "fermi_level_above_the_conduction_band_bottom_eV": {"300 K": [-0.09, -0.03, 0.05, 0.22], "600 K": [-0.25, -0.12, 0.0, 0.2], "900 K": [-0.43, -0.25, -0.06, 0.17]}, "conductivity_mass_in_electron_masses": {"300 K": [0.87, 0.88, 0.92, 1.4], "600 K": [1.0, 1.0, 1.1, 1.5], "900 K": [1.3, 1.3, 1.3, 1.8]}, "seebeck_mass_in_electron_masses": {"300 K": [1.2, 1.3, 1.3, 1.4], "600 K": [1.3, 1.3, 1.4, 1.4], "900 K": [1.4, 1.4, 1.4, 1.3]}, "highest_power_factor_over_relaxation_time_1e10_W_per_m_K2_s": {"300 K": 6.8, "600 K": 16, "900 K": 23}, "doping_at_that_power_factor_per_cm3": {"300 K": 1e+20, "600 K": 3e+20, "900 K": 4e+20}, "seebeck_coefficient_at_that_power_factor_microvolt_per_K": {"300 K": -131, "600 K": -154, "900 K": -172}, "gap_of_these_bands_eV": 1.87}, "structure": {"cell": {"a": 5.703, "b": 10.987, "c": 12.296, "beta": 90.75}, "sites": [["Sr", "8f", 0.2456, 0.1109, 0.4228], ["Sr", "8f", 0.2464, 0.1973, 0.8539], ["V", "8f", 0.2449, 0.4978, 0.3359], ["N", "4e", 0, 0.0237, 0.25], ["N", "4e", 0, 0.5516, 0.25], ["N", "8f", 0.2239, 0.3399, 0.3666], ["N", "8f", 0.2394, 0.0894, 0.0467]], "relaxed_in": "r²SCAN", "starting_structure": "a calculated one from the Materials Project"}, "ground_state": {"method": "r²SCAN", "program": "dft", "energy_above_hull_meV_per_atom": 0, "magnetic_order": "none"}, "notes_on_the_results": {"notes": ["The bands have a gap of 1.87 eV, against a gap of 1.87 eV without spin–orbit coupling.", "The sums count the calculated bands' states within 1.2 eV of the band edges, with BoltzTraP2's limit on the Fermi function's argument (fd._FD_XMAX) set to 60. For the second set, our script finds the mean squared velocity at each energy in bins of 0.005 meV, on up to eight randomly shifted k-meshes.", "BoltzTraP2 interpolated the bands from 443 k-points that symmetry leaves distinct, and misses further points near the edges by about 2 meV. The crystal's lattice planes lie up to 12.3 Å apart, so each k-point near a band edge was put on a line of 12 across the zone, at right angles to those planes. As a check, the sums were repeated with lines of half as many, and with a Fourier series that is smoother from one line to the next, each time with other random shifts. That changes the given tables of Seebeck coefficients and conductivities by 5% or less, with a coefficient's size taken as at least 86 μV/K and at most 500.", "The undoped values hang on the gap, and the coefficient above all on the assumption that electrons and holes have the same relaxation time. At 900 K they hold only for a perfect crystal, since a real one's defects can outnumber so few carriers. At 300 and 600 K so few carriers cross the gap that they aren't given."]}, "run_times": {"this_property": ["r²SCAN+SOC single point with band energies, 5 runs (24 atoms, 30 k-points): from 38 s (bands at 39 k-points) to 5.3 min (bands at 127 k-points) on 16 vCPUs, summing to 11 min.", "BoltzTraP2, band interpolation and Boltzmann transport, 3 runs (24 atoms, 16 bands): from 20 s (443 irreducible k-points) to 22 s (308 irreducible k-points) on 4 vCPUs (AMD EPYC), summing to 62 s.", "Together these used 3.1 vCPU-hours."]}}